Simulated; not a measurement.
{"formula": "Rb3ScF6", "space_group": "Fm-3m", "property": "Seebeck coefficient against doping and temperature", "of": {"carriers": "electrons"}, "method": {"name": "Boltzmann equation at a constant relaxation time, on HSE06's bands with spin–orbit coupling, as our own script fitted them to its levels and r²SCAN's", "program": "The DFT code and BoltzTraP2 26.3.1", "known_error": "In our only tests with gaps over 1 eV in r²SCAN, on three oxides and TiCoSb, whose gaps reach 2.2 eV, it fell short of all 14 measured coefficients, typically by a third."}, "notes": ["BoltzTraP2 interpolated the bands from 37 k-points that symmetry leaves distinct, and misses further points near the edges by about 3 meV.", "Each mass is that of one parabolic band with as many electrons and the same conductivity or Seebeck coefficient.", "While one sign of carrier conducts, the coefficient depends on how the relaxation time changes with energy, and not on its length. The second set of values has scattering in proportion to the density of states, which in doped crystals missed measurements by more, nearly always falling short, and sometimes had the wrong sign.", "Doping only moves the Fermi level in the static crystal's bands, which is crude at 10²¹ per cm³. Phonon drag and polarons are left out, and whether the crystal can be so doped or so heated isn't calculated.", "The remaining notes are on the crystal's structure and ground state.", "The gap of a halide in r²SCAN is typically 25 to 35% too narrow, by our tests."], "caution": "Some of these results are doubtful; see the notes after them.", "values": {"net_doping_per_cm3": [1e+18, 1e+19, 1e+20, 1e+21], "seebeck_coefficient_microvolt_per_K": {"300 K": [-412, -220, -73, null], "600 K": [-502, -306, -128, null], "900 K": [-553, -356, -170, null]}, "seebeck_coefficient_with_scattering_by_density_of_states_microvolt_per_K": {"300 K": [-363, -178, -52, null], "600 K": [-455, -261, -95, null], "900 K": [-506, -310, -129, null]}, "conductivity_over_relaxation_time_1e18_per_ohm_m_s": {"300 K": [0.053, 0.53, 5.2, null], "600 K": [0.052, 0.52, 5.2, null], "900 K": [0.051, 0.51, 5.1, null]}, "fermi_level_above_the_conduction_band_bottom_eV": {"300 K": [-0.06, 0.01, 0.14, null], "600 K": [-0.17, -0.05, 0.13, null], "900 K": [-0.31, -0.12, 0.1, null]}, "conductivity_mass_in_electron_masses": {"300 K": [0.53, 0.54, 0.54, null], "600 K": [0.54, 0.54, 0.55, null], "900 K": [0.55, 0.55, 0.56, null]}, "seebeck_mass_in_electron_masses": {"300 K": [0.53, 0.53, 0.54, null], "600 K": [0.53, 0.53, 0.53, null], "900 K": [0.53, 0.53, 0.53, null]}, "highest_power_factor_over_relaxation_time_1e10_W_per_m_K2_s": {"300 K": 3.1, "600 K": 8.5, "900 K": 17}, "doping_at_that_power_factor_per_cm3": {"300 K": 4e+19, "600 K": 9e+19, "900 K": 7e+20}, "seebeck_coefficient_at_that_power_factor_microvolt_per_K": {"300 K": -129, "600 K": -138, "900 K": -73}, "with_a_coefficient_of_at_least_100_microvolt_per_K": {"highest_power_factor_over_relaxation_time_1e10_W_per_m_K2_s": {"900 K": 15}, "doping_at_that_power_factor_per_cm3": {"900 K": 2e+20}, "seebeck_coefficient_at_that_power_factor_microvolt_per_K": {"900 K": -140}}, "gap_of_these_bands_eV": 8.28}, "structure": {"cell": {"a": 9.254}, "sites": [["Rb", "4a", 0, 0, 0], ["Rb", "8c", 0.25, 0.25, 0.25], ["Sc", "4b", 0.5, 0.5, 0.5], ["F", "24e", 0.2828, 0, 0]], "relaxed_in": "r²SCAN", "starting_structure": "a calculated one from the Open Quantum Materials Database"}, "ground_state": {"method": "r²SCAN", "program": "dft", "energy_above_hull_meV_per_atom": 30, "magnetic_order": "none"}, "notes_on_the_results": {"notes": ["The bands are r²SCAN's, corrected by a fit to HSE06's own levels at 40 k-points. Near the edges the fit misses a point that is left out of it by about 2 meV, on average.", "The bands have a gap of 8.28 eV, against a gap of 7.06 eV in r²SCAN with spin–orbit coupling.", "Within 0.3 eV of their bottom, the conduction bands have minima at Γ (one valley).", "A null Seebeck coefficient at one doping is where the Fermi level would lie over 0.5 eV beyond the gap, which wasn't calculated.", "The highest power factor is sought among the dopings of 10¹⁷ to 10²¹ per cm³ that give the coefficient the carriers' own sign, and leave the Fermi level within 0.5 eV of the gap. At 900 K it is still rising at one of those limits. At 900 K its coefficient is under 100 μV/K in size, so the carriers' own conduction of heat would leave a poor thermoelectric.", "The remaining notes are on the crystal's structure and ground state.", "The crystal lies 30 meV per atom above another structure of this formula, one built by analogy with a form of Na₃ScF₆, in space group P2_1/c."]}, "run_times": {"this_property": ["r²SCAN+SOC single point with band energies, 2 runs (10 atoms, 4×4×4 k-mesh): 9 s (bands at 16 k-points) and 11 s (bands at 45 k-points) on 16 vCPUs (AMD EPYC).", "r²SCAN+SOC single point with band energies, 2 runs (10 atoms, 4×4×4 k-mesh): 12 s (bands at 4 k-points) and 15 s (bands at 7 k-points) on 4 vCPUs (AMD EPYC).", "Gaussian-process model of a hybrid's correction to the bands, 3 runs: 1 to 2 s each on 4 vCPUs (AMD EPYC), summing to 5 s.", "HSE06+SOC single point with band energies, 2 runs (10 atoms, 3×3×3 k-mesh, light settings): 41 s (bands at 15 k-points) and 52 s (bands at 21 k-points) on 16 vCPUs (AMD EPYC).", "BoltzTraP2, band interpolation and Boltzmann transport (10 atoms, 13 bands, 37 irreducible k-points): 7 s on 4 vCPUs (AMD EPYC).", "BoltzTraP2, band interpolation and search for valleys (10 atoms, 13 bands, 37 irreducible k-points): 3 s on 4 vCPUs (AMD EPYC).", "Together these used 33 vCPU-minutes."]}}